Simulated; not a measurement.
{"material": "amorphous SiO₂/largely crystalline HfO₂ with an oxide layer of 75% Pb and 25% Ce", "family": "dipole layers between amorphous silica and largely crystalline hafnia", "design": {"dopant": "Pb", "codopant": "Ce", "share": 25}, "added_cations_1e14_per_cm2": {"Ce": 1.81, "Pb": 5.44}, "method": "Learned potentials made this structure. NEP89 quenched the two films, and PET-MAD relaxed them, and then, with every mass set to 25 u, melted the middle of the stack at 5000 K, held it at 3200 K for 4.5 ps, cooled it to 1400 K in 9 ps and then to 100 K, and relaxed it. r²SCAN at 500 eV (PAW, Γ point, dipole correction) then relaxed it for up to 12 steps, towards 0.12 eV/Å. Atoms tagged 0 stayed where the potentials put them, and those tagged 2 moved as one body. The undoped stacks' and crystalline oxides' values were calculated beforehand in the DFT code, with the same PAW files. A threshold shift is the vacuum step of a blank, which is the same stack with a layer of HfO₂, less this stack's.", "check_against_measurements": "This method missed its check: for six elements, differences between mean shifts were 0.32 V off, where 0.25 was allowed and predicting no change gives 0.44. That supports a large change's direction, and not its size. The other quantities are unchecked. No measured shift was compared for Ce. No measured shift was compared for Pb.", "limits": "There is no silicon channel, gate metal or fixed charge, and the layer was put at the interface by hand. The potentials have no explicit long-range electrostatics. PET-MAD's energies favour large dipoles more than r²SCAN's do, so it probably exaggerates differences between layers. The slab's free faces can set its gap. The melt's height is fixed by an assumed volume for each oxide, which the added thickness mostly repeats.", "note": "This is one small glass. Its step scatters from glass to glass by 0.6 to 1.2 V, depending on the layer, so only the mean of many is a prediction. A state's shares are as the DFT code divides it among the atoms, and another division would give other shares.", "zero_of_the_shifts": "The blank only adds HfO₂ to HfO₂, which should shift nothing, yet its vacuum step lies 0.26 ± 0.05 V from that of the stack with no layer, for an unknown cause. So the zero of these shifts is unsure by about that much, and those from the blank were mostly more negative than the measured ones.", "threshold_shift_of_all_cells_V": {"mean": -0.707, "standard_error": 0.065, "cells": 122, "mean_from_the_stack_with_no_layer": -0.448}, "r2SCAN": {"vacuum_step_hafnia_less_silica_eV": -0.322, "slab_gap_eV": 1.719, "highest_filled_state_shares": {"Si": 0.01, "O": 0.78, "Hf": 0.02, "Ce": 0.01, "Pb": 0.18}, "lowest_empty_state_shares": {"Si": 0.0, "O": 0.05, "Hf": 0.0, "Ce": 0.94, "Pb": 0.0}, "threshold_shift_V": -1.591, "largest_force_left_eV_per_angstrom": 0.062, "dopants": {"Ce": {"effective_coordination_number": 5.57, "oxygen_bond_angstrom": 2.247, "share_of_its_oxygens_on_Si": 0.18, "share_of_its_oxygens_on_Hf": 0.73}, "Pb": {"effective_coordination_number": 3.73, "oxygen_bond_angstrom": 2.371, "share_of_its_oxygens_on_Si": 0.6, "share_of_its_oxygens_on_Hf": 0.33}}, "Si_O_Si_bridges": 43, "oxygens_on_one_Si": 10, "O_O_bonds": 0}, "structure_from_the_learned_potentials": {"cell_angstrom": [10.5, 10.5, 30.0], "elements": "Si Si O O O O Si Si O Si Si Si O O Si O O O O O Si Si Si O Si Si O O Si Si O Si O O O O O Si Si O O O O O O O O O O O Si O Si O O O Si O O O Si O O O O O O O O Si Si O O O O O O O O Hf Hf O Hf Hf O O Hf O O Hf Hf O O O Hf O O O O O O O Hf O O Hf Hf Hf Hf O O Hf Hf O O O Hf Hf O O O O O O Hf O O Hf Hf O O O O Hf O O Hf O O O Hf O Hf O O O Ce O Pb O O O Ce O O Pb Pb O Pb Pb O Pb", "tags": "010100010111011111010101011000001110111100011011101101011010000110011010122222112222222112211212121211111112222112212221112122121212211111221111111111111111111111", "positions_angstrom": [[0.085, 1.847, 6.475], [0.987, 8.012, 9.458], [5.733, 1.923, 9.138], [1.67, 4.942, 10.325], [9.48, 2.924, 5.844], [9.494, 8.159, 6.415], [8.336, 3.964, 6.471], [0.086, 5.295, 10.514], [6.788, 7.422, 6.186], [2.399, 3.713, 11.058], [5.915, 0.549, 10.138], [3.633, 0.286, 12.363], [6.843, 3.628, 5.896], [3.014, 6.749, 12.163], [3.123, 8.119, 11.306], [3.226, 4.154, 12.381], [3.57, 9.176, 12.457], [4.374, 5.735, 14.226], [8.656, 5.58, 6.367], [8.815, 9.362, 10.272], [0.212, 9.227, 6.766], [0.705, 1.549, 12.535], [4.4, 2.756, 8.743], [0.206, 1.935, 14.033], [8.275, 7.118, 6.847], [7.6, 8.413, 9.639], [1.617, 8.637, 10.848], [4.267, 8.167, 5.404], [3.259, 9.254, 6.154], [3.869, 7.798, 8.522], [1.657, 8.867, 6.043], [5.261, 3.991, 6.158], [6.77, 0.545, 14.59], [7.196, 7.329, 10.747], [8.649, 6.23, 17.196], [4.216, 2.88, 5.532], [4.361, 0.93, 13.638], [5.614, 1.706, 14.358], [10.093, 3.029, 15.167], [3.52, 3.15, 10.031], [1.594, 2.156, 5.926], [10.28, 0.24, 6.279], [2.362, 7.375, 8.95], [4.295, 8.053, 10.113], [4.503, 0.539, 10.978], [8.092, 7.309, 8.468], [8.654, 1.48, 9.631], [1.177, 2.756, 11.557], [7.528, 5.936, 13.035], [3.715, 9.208, 7.725], [6.498, 6.79, 12.108], [6.442, 9.634, 9.356], [5.203, 6.975, 6.083], [5.344, 5.683, 11.735], [8.313, 3.641, 8.052], [9.59, 2.434, 16.605], [8.7, 0.401, 10.814], [0.012, 2.103, 8.077], [10.46, 6.767, 9.736], [4.516, 6.73, 7.523], [3.172, 1.799, 6.203], [5.078, 5.465, 5.458], [3.427, 1.845, 7.814], [10.106, 5.401, 12.022], [9.805, 3.964, 9.921], [3.462, 0.288, 5.647], [4.916, 3.97, 7.77], [5.36, 2.194, 15.908], [7.123, 0.633, 11.316], [9.313, 2.744, 8.945], [4.001, 5.539, 12.666], [0.502, 9.185, 8.385], [8.322, 4.178, 18.999], [4.367, 4.311, 22.783], [1.89, 2.556, 24.541], [4.699, 6.061, 24.595], [9.949, 2.554, 24.596], [1.891, 6.058, 24.542], [8.291, 9.522, 17.24], [9.411, 6.042, 19.139], [3.256, 9.558, 23.068], [7.139, 9.56, 24.54], [5.844, 7.807, 24.17], [0.593, 4.303, 24.17], [4.367, 0.809, 22.784], [1.839, 7.809, 22.582], [0.592, 7.805, 24.169], [3.029, 7.836, 18.878], [8.233, 2.531, 20.969], [0.595, 0.804, 24.171], [8.507, 9.557, 23.068], [0.137, 7.822, 18.812], [5.509, 7.785, 19.013], [9.619, 0.806, 22.783], [4.274, 2.581, 19.386], [7.09, 7.804, 22.582], [6.756, 7.946, 15.188], [1.89, 9.556, 24.541], [0.487, 9.538, 20.636], [7.141, 6.06, 24.542], [8.25, 5.992, 20.916], [3.004, 9.543, 20.87], [6.927, 4.235, 20.476], [2.965, 4.287, 18.82], [8.157, 1.066, 18.85], [1.625, 7.809, 20.365], [1.608, 4.361, 20.408], [3.256, 6.06, 23.068], [5.842, 0.807, 24.17], [4.698, 9.557, 24.595], [7.137, 2.556, 24.54], [4.305, 9.572, 19.143], [9.5, 9.546, 19.144], [9.95, 6.055, 24.593], [1.839, 4.308, 22.585], [5.496, 4.172, 18.92], [8.506, 2.554, 23.069], [8.507, 6.055, 23.068], [4.696, 2.561, 24.596], [4.977, 6.169, 17.095], [2.964, 2.611, 20.928], [5.665, 2.551, 20.86], [9.617, 4.303, 22.784], [6.013, 3.028, 13.54], [3.257, 2.56, 23.068], [7.089, 0.807, 22.584], [0.492, 2.624, 20.336], [5.842, 4.309, 24.171], [9.646, 2.578, 18.738], [7.087, 4.309, 22.585], [5.721, 9.648, 20.613], [1.839, 0.81, 22.583], [9.618, 7.806, 22.781], [6.769, 7.808, 20.6], [5.564, 1.031, 18.854], [3.014, 6.028, 20.84], [6.927, 0.917, 20.513], [0.311, 4.473, 18.536], [4.368, 7.809, 22.781], [9.949, 9.555, 24.595], [1.57, 0.776, 20.371], [0.476, 6.037, 20.581], [4.385, 6.015, 19.107], [3.056, 0.827, 18.971], [0.725, 4.181, 15.36], [9.882, 0.776, 11.858], [6.834, 0.579, 17.003], [5.924, 8.121, 12.82], [1.64, 5.345, 16.963], [0.182, 0.696, 18.774], [5.39, 9.563, 17.204], [8.879, 3.824, 14.358], [7.009, 7.548, 17.211], [8.276, 9.681, 20.857], [5.742, 5.993, 20.663], [9.668, 5.973, 14.081], [4.501, 7.991, 14.829], [2.056, 0.658, 12.482], [5.988, 4.57, 15.658], [7.728, 9.23, 13.703], [8.142, 7.788, 19.175], [7.758, 3.723, 12.328]]}, "structure_after_r2SCAN": {"cell_angstrom": [10.5, 10.5, 30.0], "elements": "Si Si O O O O Si Si O Si Si Si O O Si O O O O O Si Si Si O Si Si O O Si Si O Si O O O O O Si Si O O O O O O O O O O O Si O Si O O O Si O O O Si O O O O O O O O Si Si O O O O O O O O Hf Hf O Hf Hf O O Hf O O Hf Hf O O O Hf O O O O O O O Hf O O Hf Hf Hf Hf O O Hf Hf O O O Hf Hf O O O O O O Hf O O Hf Hf O O O O Hf O O Hf O O O Hf O Hf O O O Ce O Pb O O O Ce O O Pb Pb O Pb Pb O Pb", "tags": "010100010111011111010101011000001110111100011011101101011010000110011010122222112222222112211212121211111112222112212221112122121212211111221111111111111111111111", "positions_angstrom": [[0.085, 1.847, 6.475], [0.998, 8.023, 9.468], [5.733, 1.923, 9.138], [1.703, 4.943, 10.267], [9.48, 2.924, 5.844], [9.494, 8.159, 6.415], [8.336, 3.964, 6.471], [0.125, 5.296, 10.476], [6.788, 7.422, 6.186], [2.424, 3.725, 11.026], [5.958, 0.55, 10.125], [3.766, 0.256, 12.404], [6.843, 3.628, 5.896], [2.982, 6.743, 12.15], [3.14, 8.126, 11.324], [3.191, 4.171, 12.376], [3.616, 9.159, 12.471], [4.416, 5.689, 14.206], [8.656, 5.58, 6.367], [8.846, 9.348, 10.214], [0.212, 9.227, 6.766], [0.813, 1.524, 12.444], [4.4, 2.756, 8.743], [0.281, 1.965, 13.905], [8.275, 7.118, 6.847], [7.605, 8.41, 9.626], [1.629, 8.65, 10.854], [4.267, 8.167, 5.404], [3.259, 9.254, 6.154], [3.869, 7.798, 8.522], [1.657, 8.867, 6.043], [5.261, 3.991, 6.158], [7.144, 0.586, 14.342], [7.208, 7.331, 10.736], [9.56, 6.413, 16.855], [4.216, 2.88, 5.532], [4.594, 0.841, 13.655], [5.894, 1.668, 14.241], [10.298, 3.096, 15.04], [3.572, 3.171, 10.038], [1.594, 2.156, 5.926], [10.28, 0.24, 6.279], [2.362, 7.375, 8.95], [4.296, 8.062, 10.107], [4.574, 0.519, 10.988], [8.092, 7.309, 8.468], [8.661, 1.476, 9.613], [1.222, 2.704, 11.417], [7.537, 5.824, 12.94], [3.715, 9.208, 7.725], [6.499, 6.732, 12.075], [6.46, 9.635, 9.326], [5.203, 6.975, 6.083], [5.297, 5.696, 11.677], [8.313, 3.641, 8.052], [9.876, 2.464, 16.472], [8.761, 0.381, 10.777], [0.012, 2.103, 8.077], [10.474, 6.775, 9.726], [4.516, 6.73, 7.523], [3.172, 1.799, 6.203], [5.078, 5.465, 5.458], [3.427, 1.845, 7.814], [10.152, 5.353, 11.988], [9.84, 3.974, 9.875], [3.462, 0.288, 5.647], [4.916, 3.97, 7.77], [5.814, 2.172, 15.802], [7.184, 0.606, 11.283], [9.313, 2.744, 8.945], [3.99, 5.554, 12.656], [0.502, 9.185, 8.385], [9.036, 4.416, 18.688], [5.179, 4.477, 22.447], [2.703, 2.721, 24.204], [5.512, 6.226, 24.258], [10.762, 2.719, 24.259], [2.703, 6.224, 24.205], [9.043, 9.656, 16.877], [10.215, 6.208, 18.845], [4.069, 9.723, 22.732], [7.952, 9.725, 24.203], [6.657, 7.972, 23.833], [1.405, 4.469, 23.834], [5.179, 0.974, 22.448], [2.651, 7.974, 22.246], [1.404, 7.97, 23.833], [3.806, 8.021, 18.537], [9.07, 2.679, 20.552], [1.408, 0.97, 23.834], [9.32, 9.722, 22.731], [0.935, 7.992, 18.497], [6.306, 7.918, 18.698], [10.432, 0.971, 22.446], [5.051, 2.74, 19.008], [7.902, 7.97, 22.246], [7.316, 7.87, 14.949], [2.703, 9.722, 24.204], [1.269, 9.704, 20.314], [7.953, 6.225, 24.206], [9.033, 6.179, 20.598], [3.794, 9.708, 20.535], [7.658, 4.434, 20.146], [3.71, 4.436, 18.466], [8.911, 1.074, 18.591], [2.411, 7.982, 20.033], [2.395, 4.497, 20.08], [4.068, 6.226, 22.732], [6.654, 0.972, 23.834], [5.511, 9.722, 24.258], [7.949, 2.722, 24.203], [5.102, 9.733, 18.801], [10.278, 9.72, 18.845], [10.762, 6.22, 24.256], [2.652, 4.473, 22.248], [6.246, 4.372, 18.558], [9.318, 2.72, 22.732], [9.319, 6.221, 22.731], [5.509, 2.726, 24.26], [5.553, 6.412, 16.757], [3.779, 2.778, 20.573], [6.464, 2.724, 20.486], [10.429, 4.468, 22.448], [6.162, 2.992, 13.364], [4.069, 2.725, 22.731], [7.901, 0.972, 22.247], [1.271, 2.77, 20.14], [6.654, 4.474, 23.835], [10.283, 2.713, 18.692], [7.899, 4.474, 22.248], [6.501, 9.794, 20.29], [2.652, 0.975, 22.247], [10.43, 7.972, 22.444], [7.566, 7.956, 20.28], [6.336, 1.166, 18.527], [3.8, 6.196, 20.492], [7.661, 1.034, 20.196], [1.035, 4.528, 18.286], [5.18, 7.974, 22.445], [10.762, 9.72, 24.258], [2.369, 0.937, 20.053], [1.274, 6.191, 20.246], [5.116, 6.186, 18.798], [3.829, 0.98, 18.631], [0.944, 4.252, 15.114], [10.01, 0.719, 11.759], [7.624, 0.77, 16.668], [5.989, 8.062, 12.834], [2.195, 5.357, 16.554], [0.936, 0.902, 18.505], [6.16, 9.68, 16.897], [9.02, 3.894, 14.344], [7.834, 7.703, 16.918], [9.059, 9.808, 20.556], [6.508, 6.154, 20.349], [9.867, 6.04, 14.092], [4.898, 7.96, 15.132], [2.212, 0.72, 12.522], [6.32, 4.617, 15.297], [7.896, 9.2, 13.338], [8.948, 7.945, 18.858], [8.029, 3.715, 12.241]]}, "run_times": ["melt and quench of 2 cells with the learned potential PET-MAD, 64 runs (162 atoms): 2,190 to 7,304 s each on 4 vCPUs (AMD EPYC, Intel Xeon).", "r²SCAN relaxation, 128 runs (162 atoms): 320 to 14,587 s each on 16 vCPUs (AMD EPYC, Intel Xeon).", "HSE06 single point, 3 runs (162 atoms): 591 to 923 s each on 16 vCPUs (AMD EPYC)."]}